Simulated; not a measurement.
{"formula": "HfNiPt", "space_group": "P4/nmm", "property": "plasma frequency and Fermi velocity", "method": {"name": "r²SCAN", "program": "The DFT code and BoltzTraP2 26.3.1", "known_error": "In our tests on 28 metals, its plasma frequencies missed the measured ones by 13% in the median and were mostly too high, most of all in the magnets Fe and FeSn, at 1.7 and 2.6 times the measured."}, "notes": ["BoltzTraP2 interpolated the bands from 1274 irreducible k-points. The sums over the Fermi surface are at 300 K, without spin–orbit coupling. The plasma frequency is Drude's, unscreened. All electrons are taken to have one mean free path λ, which isn't calculated. Correlations that make electrons heavier are left out."], "structure": {"origin_choice": 2, "cell": {"a": 3.834, "c": 6.551}, "sites": [["Hf", "2c", 0.25, 0.25, 0.3314], ["Ni", "2a", 0.75, 0.25, 0], ["Pt", "2c", 0.25, 0.25, 0.7413]], "relaxed_in": "r²SCAN", "starting_structure": "a calculated one from the Alexandria database"}, "values": {"plasma_frequency_eV": 3.89, "rms_fermi_velocity_1e5_m_per_s": 5.07, "resistivity_times_mean_free_path_1e-16_ohm_m2": 17.9, "lowest_plasma_frequency_eV": 3.12, "highest_plasma_frequency_eV": 4.22, "resistivity_times_mean_free_path_along_best_axis_1e-16_ohm_m2": 14.9, "resistivity_times_mean_free_path_along_worst_axis_1e-16_ohm_m2": 30.0}, "ground_state": {"method": "r²SCAN", "program": "dft", "energy_above_hull_meV_per_atom": 83, "magnetic_order": "none"}, "notes_on_the_results": {"notes": ["The plasma frequency is 4.22 eV in the ab plane and 3.12 along c, with a root mean square of 3.89. On their own k-mesh, these sums have 0.36 states per eV and atom at the Fermi level.", "The resistivity times λ is 14.9 × 10⁻¹⁶ Ω m² in the ab plane and 30.0 along c, with a harmonic mean of 17.9."]}, "run_times": {"this_property": ["r²SCAN single point with band energies, 5 runs (6 atoms, 432 k-points): from 16 s (bands at 84 k-points) to 40 s (bands at 320 k-points) on 4 vCPUs (Intel Xeon), summing to 2.6 min.", "r²SCAN single point with band energies, 2 runs (6 atoms, 432 k-points): 9 s (bands at 495 k-points) and 27 s (bands at 1,274 k-points) on 16 vCPUs (Intel Xeon).", "BoltzTraP2, band interpolation and Boltzmann transport, 4 runs (6 atoms): from 4 s (4 bands, 84 irreducible k-points) to 15 s (6 bands, 1,274 irreducible k-points) on 4 vCPUs (AMD EPYC), summing to 30 s.", "Together these used 22 vCPU-minutes."]}}